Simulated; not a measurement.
{"formula": "LiAcIrO5", "space_group": "C2/c", "property": "band gap", "method": {"name": "HSE06, without phonons or spin–orbit coupling", "program": "dft", "known_error": "In our one test on a magnet of a 4d or 5d metal HSE06's gap was about 2 eV wider than the measured one, and in 44 magnetic insulators of 3d metals it missed by 0.7 eV on average."}, "notes": ["Whether the gap is direct is judged in the zone of the magnetic cell, which is twice as large as the crystal's primitive cell and folds its bands.", "HSE06 with spin–orbit coupling isn't set up here for magnets.", "Spin–orbit coupling, which is left out, may change this gap.", "The remaining notes are on the crystal's structure and ground state.", "The ground state's band edges weren't searched for again with spin–orbit coupling, so its gap with that may be too wide. The ground state's two gaps alone don't show whether spin–orbit coupling has inverted the bands.", "The magnetic orders were compared without spin–orbit coupling, which is strong on Ir, and can change which is lowest.", "r²SCAN can choose the wrong magnetic order, or give one to a crystal that really has none."], "caution": "Some of these results are doubtful; see the notes after them.", "values": {"band_gap_eV": 1.57, "gap_type": "indirect", "least_direct_gap_eV": 1.76, "band_gap_with_spin_orbit_eV": null}, "structure": {"cell": {"a": 6.364, "b": 9.437, "c": 7.105, "beta": 106.05}, "sites": [["Li", "4e", 0, 0.3135, 0.25], ["Ac", "4e", 0, 0.6508, 0.25], ["Ir", "4a", 0, 0, 0], ["O", "4e", 0, 0.9244, 0.25], ["O", "8f", 0.098, 0.185, 0.0929], ["O", "8f", 0.1971, 0.4411, 0.4523]], "relaxed_in": "r²SCAN", "starting_structure": "a calculated one from the Alexandria database"}, "ground_state": {"method": "r²SCAN", "program": "dft", "energy_above_hull_meV_per_atom": 10, "band_gap_eV": 0.42, "band_gap_with_spin_orbit_eV": 0.25, "magnetic_order": "antiferromagnetic"}, "notes_on_the_results": {"notes": ["HSE06 can hold up moments and open a false gap in a compound of a 4d or 5d metal that is really a metal, as many ruthenates and molybdates are."]}, "run_times": {"this_property": ["HSE06 single point with band energies (32 atoms, 12 k-points, bands at 3 k-points, spin-polarised): 85 s on 32 vCPUs (Intel Xeon)."]}}